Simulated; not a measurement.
{"formula": "NbNi3", "space_group": "I4/mmm", "property": "lattice thermal conductivity", "of": {"temperature_K": 600}, "method": {"name": "the phonons' Boltzmann equation with three-phonon, four-phonon and isotope scattering but none by electrons, and wave-like tunnelling between branches, on forces from r²SCAN", "program": "The DFT code, phono3py 4.13 and FourPhonon 1.3, with our own scripts for the force constants", "known_error": "In our test on six metals, against the lattice's part in published calculations that have the electrons' scattering, three came within 15% and three were about 2 to 4 times too high, and four carbides and nitrides that we checked for their high values were 4 to 9 times too high."}, "notes": ["The conductivity is a mean over directions, for the perfect lattice as it is at 0 K, whether or not that survives to this temperature.", "The force constants were fitted to the forces in 96 randomly displaced supercells, without the long-range forces of Born charges, which need a gap.", "In r²SCAN the crystal has no gap, or one of under 0.1 eV. Heat that electrons carry, which is most of a good metal's, is left out, and so is their scattering of phonons. In our test, InAs, InSb and black phosphorus, whose calculated gaps are under 0.1 eV, came within 13% of their measured conductivities. Cu, TiC and θ-TaN came within 15% of the lattice's part in published calculations that have that scattering, but W was 4 times as high. Al was about 2 to 3.5 times as high as published even without it. TiN, HfN, TaC and NbC, which were checked for their high values, were 4 to 9 times as high as published lattice parts.", "The strongest bonds set the cubic forces' share, which says little of a loosely held atom.", "The carriers' medians are weighted by the heat that each mode carries, and that of the free path needn't be the product of the other two. These medians follow whichever modes still carry the heat, so more scattering can raise them.", "Branches are counted from the lowest at each wavevector.", "The phonons' mesh has 4,046 wavevectors, and a listed mode's share of the heat is that of all its equivalent wavevectors together. The modes nearest Γ also stand for the longer waves that the mesh misses, so their shares, and those of the lowest frequencies, depend on the mesh. The four-phonon rates are sampled at random, so the lifetime and share of a mode that is scattered mostly that way can be far off.", "Tunnelling between branches is in the conductivity, and is left out of the shares of the heat and of the medians. Tunnelling isn't calculated again for any figure in grains, with one isotope or without four-phonon scattering.", "The grains' walls are taken to scatter every phonon.", "The heat capacity and the diffusivity too are the vibrations' alone.", "The supercells' electrons are smeared by 0.2 eV, which weakens any anomaly that comes from the Fermi surface.", "Wavevectors q are in the reciprocal axes of the conventional cell.", "The remaining notes are on the crystal's structure and ground state.", "A real form can lie above another if it is made at high pressure or temperature. DFT can also misrank two forms, as r²SCAN puts rutile above anatase, and hcp Co above bcc."], "structure": {"cell": {"a": 3.606, "c": 7.416}, "sites": [["Nb", "2a", 0, 0, 0], ["Ni", "2b", 0, 0, 0.5], ["Ni", "4d", 0, 0.5, 0.25]], "relaxed_in": "r²SCAN", "starting_structure": "a calculated one from the Materials Project"}, "values": {"conductivity_W_per_m_K": 10, "conductivity_by_axis_W_per_m_K": {"a": 10, "b": 10, "c": 9.6}, "isotopically_pure_conductivity_W_per_m_K": 11, "conductivity_in_100_nm_grains_W_per_m_K": 8.5, "lattice_thermal_diffusivity_mm2_per_s": 3.0, "isochoric_heat_capacity_MJ_per_m3_K": 3.37, "heat_carriers": {"median_free_path_nm": 8.9, "median_speed_km_per_s": 2.7, "median_lifetime_ps": 3.6, "percent_of_heat_capacity_that_carries_half_the_heat": 6.7}, "frequency_below_which_heat_is_carried_cm-1": {"50%": 141, "90%": 206}, "percent_of_heat_by_frequency_cm-1": {"0 to 25": 2, "25 to 50": 9, "50 to 75": 8, "75 to 100": 9, "100 to 125": 14, "125 to 150": 13, "150 to 175": 16, "175 to 200": 15, "200 to 225": 9, "over 225": 4}, "percent_of_heat_by_branch": {"1": 17, "2": 18, "3": 30, "4": 8, "5": 5, "6": 6, "7 to 12": 17}, "modes_that_carry_the_most_heat": [{"branch": 3, "at": "q = (1/17, 0, 0)", "equivalent_wavevectors": 4, "frequency_cm-1": 31, "speed_km_per_s": 5.7, "lifetime_ps": 56, "percent_of_heat": 2.9}, {"branch": 3, "at": "q = (0, 0, 1/7)", "equivalent_wavevectors": 2, "frequency_cm-1": 38, "speed_km_per_s": 5.9, "lifetime_ps": 52, "percent_of_heat": 1.8}, {"branch": 3, "at": "q = (1/17, 0, 1/7)", "equivalent_wavevectors": 8, "frequency_cm-1": 53, "speed_km_per_s": 6.1, "lifetime_ps": 10, "percent_of_heat": 1.2}, {"branch": 3, "at": "q = (2/17, 1/17, 1/7)", "equivalent_wavevectors": 16, "frequency_cm-1": 85, "speed_km_per_s": 6.0, "lifetime_ps": 4.9, "percent_of_heat": 0.8}, {"branch": 3, "at": "q = (1/17, 1/17, 0)", "equivalent_wavevectors": 4, "frequency_cm-1": 48, "speed_km_per_s": 6.2, "lifetime_ps": 14, "percent_of_heat": 0.8}, {"branch": 3, "at": "q = (1/17, 1/17, 1/7)", "equivalent_wavevectors": 8, "frequency_cm-1": 64, "speed_km_per_s": 6.2, "lifetime_ps": 7.0, "percent_of_heat": 0.7}, {"branch": 3, "at": "q = (2/17, 1/17, 0)", "equivalent_wavevectors": 8, "frequency_cm-1": 73, "speed_km_per_s": 5.9, "lifetime_ps": 8.9, "percent_of_heat": 0.7}, {"branch": 1, "at": "q = (1/17, 0, 1/7)", "equivalent_wavevectors": 8, "frequency_cm-1": 24, "speed_km_per_s": 2.9, "lifetime_ps": 28, "percent_of_heat": 0.7}], "heat_capacity_weighted_anharmonic_linewidth_percent_of_frequency": 1.2, "cubic_forces_at_classical_thermal_displacements_percent_of_harmonic": 19, "four_phonon_percent_of_heat_carrying_phonons_scattering": 25, "tunnelling_percent_of_conductivity": 3}, "ground_state": {"method": "r²SCAN", "program": "dft", "energy_above_hull_meV_per_atom": 7, "magnetic_order": "none"}, "notes_on_the_results": {"notes": ["The conductivity would be 54% higher without four-phonon scattering, and 6% lower in the relaxation-time approximation. The rise without four-phonon scattering is more than those collisions' share suggests, partly since it rests on modes with little other scattering, which are sampled coarsely.", "Our own correction for the longest sound waves, which phono3py's mesh samples poorly, gives 4% of the conductivity.", "A separate calculation of its harmonic spectrum, by frozen waves, found no imaginary mode at its own wavevectors.", "The remaining notes are on the crystal's structure and ground state.", "The crystal lies 7 meV per atom above another structure of this formula, a measured one (COD 1522733) in space group Pmmn."]}, "run_times": {"this_property": ["Drawing of randomly displaced supercells: 1 s on 4 vCPUs (AMD EPYC).", "r²SCAN single point, 90 runs: from 11 s (16 atoms, 108 k-points) to 74 s (32 atoms, 160 k-points) on 16 vCPUs, summing to 37 min.", "r²SCAN single point, 10 runs (16 atoms): from 29 s to 36 s (both of those: 96 k-points) on 4 vCPUs (AMD EPYC), summing to 5.5 min.", "phono3py and FourPhonon, phonon Boltzmann transport with three-phonon scattering and randomly sampled four-phonon processes, after a fit of force constants to given forces (4 atoms, 4,046 three-phonon q-points): 3.0 min on 16 vCPUs (AMD EPYC).", "Together these used 11 vCPU-hours."]}}